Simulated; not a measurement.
{"formula": "FeHCl4", "space_group": "P2_1/m", "property": "effective masses", "method": {"name": "r²SCAN+U+rVV10 without spin–orbit coupling or phonons, as the bare bands' conductivity masses, averaged over each edge's carriers at 300 K", "program": "The DFT code and BoltzTraP2 26.3.1"}, "notes": ["A carrier's mass is the harmonic mean over directions.", "The distance to the next band is the least at one k-point, among the states within 0.1 eV of the edge.", "The moments are held in their order, which a real crystal may have lost at 300 K. Another order, even of nearly the same energy, can halve or double a heavy mass.", "Values are capped at 50 mₑ. A heavier mass is only rough, and the interpolation's noise can make it far too light.", "These masses can depend strongly on the U, and with the same U two codes differed by a quarter in one of our tests. Real carriers in such a crystal may hop as small polarons, which are left out.", "The remaining notes are on the crystal's structure and ground state.", "In our tests on five chlorides and bromides, the gap in r²SCAN with a U was up to 1.5 eV too narrow.", "r²SCAN+U+rVV10 can choose the wrong magnetic order, or give one to a crystal that really has none."], "caution": "Some of these results are doubtful; see the notes after them.", "values": {"electron_mass_mₑ": 34, "electron_masses_by_direction_mₑ": {"at 2° from a": 20, "along b": 27, "at 2° from the normal to the ab plane": "over 50"}, "electron_density_of_states_mass_mₑ": 20, "effective_density_of_conduction_states_at_300_K_per_cm3": 2.3e+21, "distance_to_the_next_conduction_band_of_its_spin_eV": 0.0, "hole_mass_mₑ": 8.8, "hole_masses_by_direction_mₑ": {"at 24° from the normal to the bc plane": 7.2, "along b": 9.0, "at 3° from [10−1]": 11}, "hole_density_of_states_mass_mₑ": 9.9, "effective_density_of_valence_states_at_300_K_per_cm3": 7.8e+20, "distance_to_the_next_valence_band_of_its_spin_eV": 0.0}, "structure": {"cell": {"a": 3.697, "b": 9.493, "c": 8.747, "beta": 100.32}, "sites": [["Fe", "2e", -0.0268, 0.25, 0.4329], ["H", "2e", 0.0151, 0.25, 1.043], ["Cl", "2e", 0.2564, 0.25, 0.9536], ["Cl", "2e", 0.5411, 0.25, 0.5927], ["Cl", "4f", -0.0843, 0.064, 0.2911]], "relaxed_in": "r²SCAN+U+rVV10 (U = 2.5 eV on Fe)", "starting_structure": "a calculated one from the Alexandria database"}, "ground_state": {"method": "r²SCAN+U+rVV10", "program": "dft", "energy_above_hull_meV_per_atom": 83, "magnetic_order": "antiferromagnetic"}, "notes_on_the_results": {"notes": ["Electrons: 19.8 mₑ at 2° from a, 27.2 along b and 480 at 2° from the normal to the ab plane, with a harmonic mean of 33.5. Their density-of-states mass, with all bands and valleys, is 20.3 mₑ. At the edge's own wavevector, the next band of its spin lies 0.06 eV higher. Among the states within 0.1 eV of the edge, that vertical distance falls to zero.", "The magnetic cell is twice as large as the crystal's primitive cell. That folds the bands, so the next band can be the same one, brought from another wavevector.", "The remaining notes are on the crystal's structure and ground state.", "The crystal's relaxation moved far from the starting structure."], "on_the_method": {"known_error": "We have no test on magnets or on bands as narrow as its electrons' and holes', whose masses depend strongly on the functional and the U, and whose real carriers often hop as small polarons."}}, "run_times": {"this_property": ["r²SCAN+U+rVV10 single point with band energies, 6 runs (24 atoms, 72 k-points, spin-polarised): from 15 s (bands at 1 k-point) to 1.9 min (bands at 320 k-points) on 16 vCPUs, summing to 5.8 min.", "BoltzTraP2, band interpolation and Boltzmann transport (24 atoms, 48 bands, 321 irreducible k-points): 7 s on 4 vCPUs (AMD EPYC).", "Together these used 93 vCPU-minutes."]}}